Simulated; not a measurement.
{"formula": "CuInS2", "space_group": "I-42d", "property": "spin–orbit splittings at the band edges", "method": {"name": "r²SCAN with spin–orbit coupling", "program": "dft", "known_error": "In our tests on 11 semiconductors with no atom heavier than tellurium, r²SCAN's split-off energies were typically 5% under the measured ones (in Carrier and Wei, arXiv:cond-mat/0403409), while its gaps are usually too narrow, and its spin splittings have had only one test against measurement (Sakano et al., arXiv:1205.3005)."}, "notes": ["The bands, and so the gap, were made self-consistent with spin–orbit coupling, with no atom moved.", "The remaining notes are on the crystal's structure and ground state.", "r²SCAN puts Cu's and Ag's filled d levels too high, so such a compound's gap is typically 0.6 to 1.1 eV too narrow, and can close."], "caution": "Some of these results are doubtful; see the notes after them.", "values": {"r²SCAN_gap_without_the_coupling_eV": 0.36, "r²SCAN_gap_with_the_coupling_eV": 0.33, "valence_top_at": "Γ", "conduction_bottom_at": "Γ", "valence_split_off_energy_eV": 0.056, "valence_spin_splitting_meV": 0, "valence_spin_splitting_coefficient_α_eV_Å": "under 0.05", "conduction_spin_splitting_meV": 0, "conduction_spin_splitting_coefficient_α_eV_Å": 0.1}, "measured": ["The measured band gap is 1.55 eV, at 4.2 K, from free excitons' photoluminescence, on a single crystal, taken here to be of the form with space group I-42d (Mudryi et al., Journal of Luminescence, 2017).", "A measured gap includes the effects of vibrations and of spin–orbit coupling, which usually narrow it, and an optical one is lower again by the exciton's binding. Where the gap is indirect, a value that isn't said to be direct or indirect may be the lowest direct gap.", "Measured: band gap 1.5 eV (tetragonal, direct).", "Measured: band gap 1.55 eV (chalcopyrite, single crystal, optical absorption)."], "structure": {"cell": {"a": 5.521, "c": 11.132}, "sites": [["Cu", "4a", 0, 0, 0], ["In", "4b", 0, 0, 0.5], ["S", "8d", 0.2217, 0.25, 0.125]], "relaxed_in": "r²SCAN", "starting_structure": "a measured one from the Crystallography Open Database"}, "ground_state": {"method": "r²SCAN", "program": "dft", "energy_above_hull_meV_per_atom": 0, "magnetic_order": "none"}, "notes_on_the_results": {"notes": ["r²SCAN's gap with the coupling, 0.33 eV, is well under HSE06's with spin–orbit coupling, 1.17, which can make the spin splittings many times too large.", "Without the coupling, the valence edge at Γ has three levels within 20 meV. With it, the second pair of levels there lies 52 meV lower than the first, and the third 64 meV lower. That fits one threefold level which the crystal field has split, with a split-off energy of 56 meV, though the levels' orbitals weren't examined. The coupling has the reverse of its sign in p orbitals, so papers often give this energy a minus sign.", "Without the coupling, the conduction edge isn't a threefold level that lies clear of the other bands, so it gets no split-off energy.", "Spins at the valence edge: the band's two branches lie within 1 meV of each other. Near Γ they have no splitting that is linear in k, or one with a coefficient under 0.05 eV Å.", "Spins at the conduction edge: the band's two branches lie within 1 meV of each other. Near Γ they part by 2αk, with a linear coefficient α of 0.10 eV Å across [0 0 1] and next to nothing along it. The spins turn the opposite way to k as k goes round the point, in Dresselhaus's pattern. Their component along any one axis makes up at most 50% of their squared length, with each direction of k weighted by its splitting squared."]}, "run_times": {"this_property": ["r²SCAN+SOC single point with band energies (8 atoms, 5×5×5 k-mesh, with a search for the band edges): 52 s on 16 vCPUs (Intel Xeon)."]}}